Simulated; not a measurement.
{"formula": "C10H24BrN2NaO5", "space_group": "C2", "property": "effective masses", "method": {"name": "r²SCAN+rVV10 without spin–orbit coupling or phonons, as the bare bands' conductivity masses, averaged over each edge's carriers at 300 K", "program": "The DFT code and BoltzTraP2 26.3.1"}, "notes": ["The layers lie in the ab plane.", "A carrier's mass is the harmonic mean over directions.", "The distance to the next band is the least at one k-point, among the states within 0.1 eV of the edge.", "A density-of-states mass gives the effective density of states at 300 K, and can lie under the conductivity mass where a band isn't parabolic.", "Values are capped at 50 mₑ. A heavier mass is only rough, and the interpolation's noise can make it far too light.", "Coordinates of k are in the reciprocal axes of the conventional cell.", "The remaining notes are on the crystal's structure and ground state.", "The gap in r²SCAN+rVV10 is typically 20 to 30% too narrow, by our tests."], "caution": "Some of these results are doubtful; see the notes after them.", "values": {"electron_mass_mₑ": 5.7, "electron_masses_by_direction_mₑ": {"along a": 3.2, "along b": 6.3, "normal to the ab plane": 17}, "electron_mass_within_layers_mₑ": 4.3, "electron_density_of_states_mass_mₑ": 4.3, "effective_density_of_conduction_states_at_300_K_per_cm3": 2.2e+20, "conduction_bottom_at": "Γ", "distance_to_the_next_conduction_band_eV": 0.13, "hole_mass_mₑ": 25, "hole_masses_by_direction_mₑ": {"along b": 9.9, "at 4° from the normal to the bc plane": "over 50", "at 4° from c": "over 50"}, "hole_mass_within_layers_mₑ": 18, "hole_density_of_states_mass_mₑ": 17, "effective_density_of_valence_states_at_300_K_per_cm3": 1.7e+21, "valence_top_at": "zone-boundary point k = (1, 0, −0.5)", "distance_to_the_next_valence_band_eV": 0.0}, "structure": {"cell": {"a": 8.939, "b": 6.441, "c": 12.957, "beta": 104.75}, "sites": [["Na", "2a", 0, 0.0001, 0], ["C", "4c", 0.0826, 0.5277, 0.3559], ["C", "4c", 0.0776, 0.7439, 0.7795], ["C", "4c", 0.115, 0.3606, 0.7835], ["C", "4c", 0.1886, 0.5663, 0.6459], ["C", "4c", 0.226, 0.7986, 0.8641], ["O", "2a", 0, 0.6392, 0], ["O", "4c", 0.1549, 0.1922, 0.1282], ["O", "4c", 0.2119, 0.9559, 0.9181], ["N", "4c", 0.0776, 0.5498, 0.7147], ["H", "4c", -0.0138, 0.7247, 0.8205], ["H", "4c", 0.0339, 0.3483, 0.833], ["H", "4c", 0.0477, 0.871, 0.7219], ["H", "4c", 0.092, 0.5506, 0.0206], ["H", "4c", 0.1025, 0.2277, 0.73], ["H", "4c", 0.0858, 0.3892, 0.4048], ["H", "4c", 0.1092, 0.6662, 0.4054], ["H", "4c", 0.1627, 0.5126, 0.3056], ["H", "4c", 0.1776, 0.4252, 0.5982], ["H", "4c", 0.1572, 0.7022, 0.5948], ["H", "4c", 0.2325, 0.3742, 0.8324], ["H", "4c", 0.1957, 0.0818, 0.3022], ["Br", "2b", 0, 0.046, 0.5]], "relaxed_in": "r²SCAN+rVV10", "starting_structure": "a measured one from the Crystallography Open Database"}, "ground_state": {"method": "r²SCAN+rVV10", "program": "dft", "energy_above_hull_meV_per_atom": 121, "magnetic_order": "none"}, "notes_on_the_results": {"notes": ["Holes, whose edge lies at the zone-boundary point k = (1, 0, −0.5): 9.88 mₑ along b, 72 at 4° from the normal to the bc plane and 200 at 4° from c, with a harmonic mean of 25.0. Within the layers the mass runs from 9.88 mₑ along b to 77 along a, with a harmonic mean of 17.5, or 16.5 with the heavier counted as 50. Their density-of-states mass, with all bands and valleys, is 16.6 mₑ. At the edge's own wavevector, the next band lies 0.11 eV lower. Among the states within 0.1 eV of the edge, that vertical distance falls to zero.", "The remaining notes are on the crystal's structure and ground state.", "Its volume ends 6% smaller than in the measured structure from which it began. The calculation leaves out thermal and zero-point expansion."], "on_the_method": {"known_error": "We have no test on bands as narrow as its electrons' and holes', whose masses depend strongly on the functional, and whose real carriers often hop as small polarons."}}, "run_times": {"this_property": ["r²SCAN+rVV10 single point with band energies, 4 runs (43 atoms, 30 k-points): from 15 s (bands at 53 k-points) to 63 s (bands at 320 k-points) on 16 vCPUs (AMD EPYC), summing to 3.2 min.", "BoltzTraP2, band interpolation and Boltzmann transport (43 atoms, 9 bands, 296 irreducible k-points): 5 s on 4 vCPUs (AMD EPYC).", "Together these used 51 vCPU-minutes."]}}